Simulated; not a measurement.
{"step": "BHN(CH3)2* → BN(CH3)2* + H*", "face": "Mo(321)", "about": "Part of a network of reactions for the thermal atomic layer deposition of Mo on itself. The slab was cut from the crystal at rev-vdW-DF2's lattice (a = 3.149 Å), and is 8.2 Å thick, with its lowest 45% of atoms held. It has narrow (110) terraces, between close-packed steps. In rev-vdW-DF2's tests of this slab with Cl, CO and an adatom, a finer k-mesh than the energies' moved an energy of adsorption by up to 0.02 eV (0.9%), a wider cell (where the site was the same) by 0.010 eV (0.5%), and more held layers by 0.007 eV (0.4%), where the percentages are of those energies' mean size.", "method": "Plane-wave PAW DFT in our DFT code. rev-vdW-DF2 made the structures and vibrations, from starts that learned potentials proposed, and r²SCAN+rVV10, optB88-vdW and RPBE are single points on those structures. optB88-vdW is close kin to rev-vdW-DF2, so their agreement shows little, and RPBE has no dispersion, so it binds large fragments too weakly. A star marks what is adsorbed. Each fragment is alone in its cell on a clean face, where a film that grows is crowded and rough. Energies are electronic, with no zero-point energy unless they say so. The slab is Mo66, with its lowest 30 atoms held, in a cell of 1.11 nm² by 25 Å, with a dipole correction. Its k-mesh is 2×2 shifted for structures and 3×3 for energies, which are extrapolated from a Gaussian smearing of 0.2 eV. Each energy had a search for lower electronic states. rev-vdW-DF2's also tested for a magnet, and the other methods have spin only where it found one. Wavenumbers are with the slab held still, so by the reduced mass the stretch of a bond to one of its atoms is too low, by up to about half where that atom is much the lighter. Reactants and products are each at their lowest found, and apart, from runs that aren't among those timed here. Atoms count as bonded within 1.22 times the sum of their covalent radii plus 0.1 Å, and hollows of different stacking aren't told apart.", "search": "The learned potential PET-MAD began 18 scans and 40 guesses with the bonds half made, and refined the lowest, which it also tried at 24 other places. Another learned potential climbed from 32 copies of the lowest tops. DFT tried 3 of the lowest paths, and a lower one may exist. Moves between sites and conformers are taken to be faster than the step. One calculator jumped between all these structures, which is the likely cause of any warning on its trajectory's energy.", "known_errors": ["Against 15 barriers of small molecules on Ru, Rh, Ir and NiAl, derived from measurements (three are those of functionals that match molecular beams, one of them RPBE), the mean absolute error was 0.41 eV (46% of the mean size) in rev-vdW-DF2, 0.50 (55%) in r²SCAN+rVV10, 0.35 (39%) in optB88-vdW and 0.16 (18%) in RPBE. On average rev-vdW-DF2 put the 7 from the gas 0.56 eV (77%) too low, the 5 splittings on the surface 0.29 eV (31%) too low and the 3 recombinations 0.28 eV (22%) too high. In rev-vdW-DF2, 29 differences between them of over 0.2 eV (0.87 on average) were 58% off, and 86% had the right sign. So rev-vdW-DF2 missed our pass mark (0.2 eV and 25%, with differences under 50% off and 85% right in sign). RPBE met it. Trends between faces are barely tested. No measured case had a halogen, a precursor or a large ligand, or was on Mo or a silicide.", "A random 162 steps were searched again on PET-MAD alone, about three times as hard and from another seed. In rev-vdW-DF2 its top was over 0.1 eV lower (about 14% of a typical barrier) in 24, and that much higher in 11. Only 10 of the lower ones were converged saddles that lead to the products, and those were at most 0.5 eV lower.", "As a test of the program alone, VASP made r²SCAN+rVV10 single points on the same structures for 1099 steps of smaller fragments without spin. Its barriers differed from our DFT code's by a mean 0.004 eV (0.6% of their mean size), and by at most 0.03."], "outcome": "The top is a saddle that was converged on DFT's forces, with a negative curvature along its mode. DFT relaxations from its two sides gave the structures before and after it. Those could stop at 0.05 eV/Å, so either may be a shelf and no true minimum.", "top_above_the_reactants_eV": {"rev-vdW-DF2": 0.15, "r²SCAN+rVV10": 0.15, "optB88-vdW": 0.19, "RPBE": 0.16, "range": "0.04 eV, 25% of their mean size (0.04 eV without RPBE)"}, "reaction_energy_eV": {"rev-vdW-DF2": -0.38, "r²SCAN+rVV10": -0.43, "optB88-vdW": -0.4, "RPBE": -0.44, "range": "0.06 eV, 15% of their mean size (0.05 eV without RPBE)", "signs": "agree"}, "rates": {"about": "By transition-state theory, at kT/h over the highest in free energy of the top and the two sides, with no tunnelling, diffusion or count of equivalent paths. Where two fragments meet, a constant is per site, and is to be multiplied by both coverages. The adsorbate's atoms vibrate harmonically on a rigid slab, with imaginary modes and those under 50 cm⁻¹ raised to that, which understates the entropy of what is loosely bound.", "°C": [200, 300, 400], "forward": {"rev-vdW-DF2_zero_point_change_to_the_top_eV": -0.07, "rev-vdW-DF2_prefactor_over_the_top_at_300_°C_per_s": "6.9e+12", "log10_rate_constant_per_s": {"rev-vdW-DF2": [11.9, 12.1, 12.3], "r²SCAN+rVV10": [12.0, 12.2, 12.3], "optB88-vdW": [11.6, 11.8, 12.0], "RPBE": [11.8, 12.1, 12.2], "range": [0.4, 0.4, 0.3], "range_without_RPBE": [0.4, 0.4, 0.3]}}, "backward": {"rev-vdW-DF2_zero_point_change_to_the_top_eV": -0.03, "rev-vdW-DF2_prefactor_over_the_top_at_300_°C_per_s": "5.5e+12", "log10_rate_constant_per_s": {"rev-vdW-DF2": [7.4, 8.4, 9.0], "r²SCAN+rVV10": [6.9, 8.0, 8.7], "optB88-vdW": [6.8, 7.9, 8.6], "RPBE": [6.6, 7.7, 8.5], "range": [0.8, 0.7, 0.5], "range_without_RPBE": [0.6, 0.5, 0.4]}}}, "in_rev-vdW-DF2": {"apart": {"BHN(CH3)2*": "B to 4 Mo; H to 1 Mo; N to 1 Mo", "BN(CH3)2*": "B to 4 Mo; N to 1 Mo", "H*": "H to 2 Mo"}, "along_the_path": {"before": {"eV_against_the_top_on_the_structures_mesh": -0.14, "parting_B1–H2_Å": 1.34, "bonded": "B to 4 Mo; H to 1 Mo; N to 1 Mo"}, "top": {"eV_against_the_top_on_the_structures_mesh": 0.0, "parting_B1–H2_Å": 1.62, "bonded": "B to 4 Mo; H to 2 Mo; N to 1 Mo"}, "after": {"eV_against_the_top_on_the_structures_mesh": -0.19, "parting_B1–H2_Å": 2.33, "bonded": "B to 4 Mo; H to 3 Mo; N to 1 Mo"}}, "at_the_top": {"bonds_to_the_slab_Å": {"B1–Mo(s)": [2.27, 2.29, 2.4, 2.44], "H2–Mo(s)": [1.85, 2.1], "N3–Mo(s)": [2.29]}, "own_bonds_Å": {"B1–N3": 1.51, "N3–C4": 1.47, "N3–C8": 1.48}, "bader_charge_e": -0.8, "bader_charges_e": {"B1": 0.26, "N3": -1.38, "C4": 0.3, "C8": 0.29}, "work_function_eV": {"clean": 4.45, "with_it": 3.88}, "d_band_centre_of_the_bonded_atoms_when_clean_eV": -0.2, "largest_move_of_a_slab_atom_Å": 0.16, "wavenumbers_cm-1": "535i 88 127 144 223 232 245 272 341 447 462 469 662 816 973 1008 1071 1110 1128 1226 1369 1389 1411 1428 1435 1449 1542 2821 2903 2908 2977 2991 3005", "structure_Å": "B1 0.00 0.00 0.36; H2 1.53 -0.51 0.28; N3 -0.45 -0.60 1.67; C4 -1.41 0.21 2.45; H5 -1.97 -0.43 3.15; H6 -0.87 1.00 3.01; H7 -2.11 0.74 1.77; C8 0.58 -1.14 2.59; H9 1.30 -1.76 2.02; H10 0.10 -1.77 3.36; H11 1.13 -0.32 3.08; Mo(s) -1.25 0.51 -1.49; Mo(s) 0.79 -1.40 -1.47; Mo(s) 1.72 1.06 -0.68; Mo(s) -1.18 -2.08 0.09"}}, "run_times": ["a search for a fragment's poses with the learned potential PET-MAD (77 atoms): 318 s on 16 vCPUs (Intel Xeon).", "a search for a step's saddles with the learned potential PET-MAD (77 atoms): 742 s on 16 vCPUs (AMD EPYC).", "rev-vdW-DF2 search for a saddle and its ends in our DFT code, with the learned potential PET-MAD choosing the steps, 2 runs (77 atoms): 349 to 1,773 s each on 16 vCPUs (AMD EPYC, Intel Xeon).", "rev-vdW-DF2 relaxation of a slab in our DFT code (66 atoms): 29 s on 16 vCPUs (AMD EPYC).", "rev-vdW-DF2 single point on a slab in our DFT code, with a search for lower electronic states, 3 runs (66 to 77 atoms): 16 to 580 s each on 16 vCPUs (AMD EPYC, Intel Xeon).", "r²SCAN+rVV10 single point on a slab in our DFT code, with a search for lower electronic states, 2 runs (66 to 77 atoms): 117 to 203 s each on 16 vCPUs (AMD EPYC, Intel Xeon).", "optB88-vdW single point on a slab in our DFT code, with a search for lower electronic states, 2 runs (66 to 77 atoms): 36 to 185 s each on 16 vCPUs (AMD EPYC, Intel Xeon).", "RPBE single point on a slab in our DFT code, with a search for lower electronic states, 2 runs (66 to 77 atoms): 34 to 44 s each on 16 vCPUs (AMD EPYC).", "searches for saddles and their ends with a learned potential, and not DFT (77 atoms): 16 s on one shared H100.", "rev-vdW-DF2 force constants of an adsorbate by finite differences in our DFT code, 2 runs (77 atoms): 462 to 609 s each on 16 vCPUs (AMD EPYC)."]}